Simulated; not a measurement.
{"material": "amorphous SiO₂/largely crystalline HfO₂ with an oxide layer of 75% Sc and 25% C", "family": "dipole layers between amorphous silica and largely crystalline hafnia", "design": {"dopant": "Sc", "codopant": "C", "share": 25}, "added_cations_1e14_per_cm2": {"C": 1.81, "Sc": 5.44}, "method": "Learned potentials made this structure. NEP89 quenched the two films, and PET-MAD relaxed them, and then, with every mass set to 25 u, melted the middle of the stack at 5000 K, held it at 3200 K for 4.5 ps, cooled it to 1400 K in 9 ps and then to 100 K, and relaxed it. r²SCAN at 500 eV (PAW, Γ point, dipole correction) then relaxed it for up to 12 steps, towards 0.12 eV/Å. Atoms tagged 0 stayed where the potentials put them, and those tagged 2 moved as one body. The undoped stacks' and crystalline oxides' values were calculated beforehand in the DFT code, with the same PAW files. A threshold shift is the vacuum step of a blank, which is the same stack with a layer of HfO₂, less this stack's. In trials with C alone, no chain of bonds joined the silica to the hafnia in 12 of 16 cells. The shift of such a cell is that of two separate faces with the oxide between them, and not of a bonded gate stack. About half of the carbon was free CO₂.", "check_against_measurements": "This method missed its check: for six elements, differences between mean shifts were 0.32 V off, where 0.25 was allowed and predicting no change gives 0.44. That supports a large change's direction, and not its size. The other quantities are unchecked. No measured shift was compared for C. Measured with Sc alone, in other stacks: −0.05 V for a whole film of its oxide, with fixed charge taken out (Adachi et al., ECS Transactions 11(4), 157, 2007).", "limits": "There is no silicon channel, gate metal or fixed charge, and the layer was put at the interface by hand. The potentials have no explicit long-range electrostatics. PET-MAD's energies favour large dipoles more than r²SCAN's do, so it probably exaggerates differences between layers. The slab's free faces can set its gap. The melt's height is fixed by an assumed volume for each oxide, which the added thickness mostly repeats.", "note": "This is one small glass. Its step scatters from glass to glass by 0.6 to 1.2 V, depending on the layer, so only the mean of many is a prediction. A state's shares are as the DFT code divides it among the atoms, and another division would give other shares.", "zero_of_the_shifts": "The blank only adds HfO₂ to HfO₂, which should shift nothing, yet its vacuum step lies 0.26 ± 0.05 V from that of the stack with no layer, for an unknown cause. So the zero of these shifts is unsure by about that much, and those from the blank were mostly more negative than the measured ones. This layer's mean shift is negative from the blank and positive from the stack with no layer, so the calculation doesn't show which way it moves a threshold.", "threshold_shift_of_all_cells_V": {"mean": -0.112, "standard_error": 0.085, "cells": 128, "mean_from_the_stack_with_no_layer": 0.152}, "r2SCAN": {"vacuum_step_hafnia_less_silica_eV": -1.887, "slab_gap_eV": 3.846, "highest_filled_state_shares": {"O": 0.95, "Si": 0.05, "Hf": 0.0, "Sc": 0.0, "C": 0.0}, "lowest_empty_state_shares": {"O": 0.37, "Si": 0.0, "Hf": 0.54, "Sc": 0.09, "C": 0.0}, "threshold_shift_V": 0.298, "largest_force_left_eV_per_angstrom": 0.064, "dopants": {"C": {"effective_coordination_number": 2.91, "oxygen_bond_angstrom": 1.279, "share_of_its_oxygens_on_Si": 0.0, "share_of_its_oxygens_on_Hf": 0.67}, "Sc": {"effective_coordination_number": 5.39, "oxygen_bond_angstrom": 2.112, "share_of_its_oxygens_on_Si": 0.29, "share_of_its_oxygens_on_Hf": 0.75}}, "Si_O_Si_bridges": 45, "oxygens_on_one_Si": 7, "O_O_bonds": 0}, "structure_from_the_learned_potentials": {"cell_angstrom": [10.5, 10.5, 29.0], "elements": "O Si O O Si O O O O O O O Si Si O O Si Si O O Si O O O O O O Si Si O Si Si O Si Si Si O Si O O O Si Si O O O O O Si Si O O Si Si O O O O O O Si O O O O Si O O O O Si O O O O Hf O O Hf O O O O O O O Hf O O O O O O Hf O O O O Hf O O O Hf Hf O O Hf Hf O O O O O O O O Hf O Hf O Hf Hf O Hf O Hf O Hf O Hf Hf O Hf O O Hf O Hf Hf O O Hf O Hf O O Sc Sc O O O C O O O O Sc C O Sc O O Sc Sc O", "tags": "111010100010011100000100100111111011000101011111000100100001010010110010122222112211112221212122112212111122211111121222122221212111212122211211111111111111111111111", "positions_angstrom": [[4.28, 4.398, 10.397], [3.094, 10.314, 13.573], [10.384, 4.026, 9.654], [10.174, 3.996, 5.154], [3.369, 2.681, 13.849], [6.128, 1.006, 5.632], [4.677, 9.818, 14.283], [4.032, 7.667, 8.255], [0.287, 7.834, 7.47], [8.171, 8.088, 7.819], [4.254, 8.937, 10.479], [9.475, 1.37, 5.545], [5.433, 10.312, 6.526], [3.913, 3.275, 9.254], [9.57, 9.021, 9.79], [7.309, 9.429, 10.97], [9.619, 8.668, 8.219], [2.504, 10.096, 6.787], [2.319, 4.42, 5.532], [2.261, 8.677, 5.985], [0.765, 8.012, 5.925], [6.932, 7.036, 9.942], [1.303, 0.606, 6.414], [10.314, 9.224, 5.314], [8.095, 8.01, 16.339], [5.412, 8.695, 6.208], [7.575, 3.194, 5.456], [3.379, 4.911, 11.651], [5.814, 8.708, 13.919], [5.026, 2.021, 9.495], [7.036, 7.876, 11.364], [8.61, 10.187, 10.455], [1.815, 4.692, 11.28], [4.936, 7.294, 6.951], [3.316, 8.0, 11.504], [1.175, 3.45, 10.454], [6.409, 2.52, 7.758], [6.594, 1.3, 8.819], [6.242, 6.45, 7.398], [2.384, 2.747, 9.602], [8.523, 5.543, 8.378], [0.066, 1.178, 12.416], [10.264, 0.127, 6.199], [7.929, 0.983, 9.634], [0.628, 2.35, 11.491], [1.295, 0.274, 13.085], [4.204, 2.676, 15.259], [6.405, 3.046, 18.616], [9.132, 2.937, 5.862], [0.816, 5.0, 5.786], [6.099, 10.469, 8.009], [2.174, 7.877, 10.272], [6.217, 2.586, 6.133], [9.75, 4.507, 8.251], [2.922, 8.908, 12.765], [9.269, 3.171, 7.466], [0.504, 5.069, 7.384], [4.152, 6.164, 6.074], [0.719, 6.55, 5.222], [5.736, 8.104, 12.394], [3.755, 4.588, 6.305], [3.654, 6.476, 11.951], [2.544, 9.824, 8.38], [3.454, 4.271, 7.869], [2.577, 10.474, 15.153], [7.463, 6.754, 8.391], [3.706, 3.999, 12.974], [7.284, 9.381, 14.259], [3.888, 0.28, 6.385], [4.923, 3.544, 5.806], [3.215, 8.633, 9.244], [9.679, 10.195, 7.661], [0.56, 9.148, 18.671], [2.738, 2.471, 21.826], [0.013, 2.463, 22.021], [4.143, 7.712, 22.316], [2.771, 0.714, 23.777], [8.022, 0.714, 23.778], [7.9, 2.35, 19.602], [3.453, 9.717, 18.085], [0.006, 5.959, 22.025], [8.017, 4.213, 23.792], [1.527, 0.862, 19.587], [5.794, 9.398, 17.104], [3.857, 1.956, 17.739], [1.882, 2.715, 14.553], [9.39, 4.21, 22.317], [2.767, 4.211, 23.787], [0.332, 0.708, 23.836], [1.348, 7.706, 16.42], [2.73, 5.957, 21.829], [1.541, 3.359, 18.913], [7.98, 5.957, 21.831], [8.056, 6.088, 19.666], [7.989, 2.473, 21.831], [0.013, 9.457, 22.017], [3.941, 4.536, 17.185], [4.058, 7.954, 20.132], [1.48, 2.462, 23.409], [8.019, 7.71, 23.782], [1.234, 4.814, 16.642], [5.578, 7.717, 23.846], [4.204, 5.994, 19.317], [0.727, 0.946, 15.028], [10.148, 10.119, 16.093], [8.984, 4.287, 20.02], [4.143, 4.214, 22.316], [6.731, 2.465, 23.413], [5.259, 9.462, 22.025], [10.313, 7.497, 14.89], [9.309, 0.724, 20.185], [9.112, 2.231, 18.078], [9.151, 7.713, 20.274], [3.991, 4.129, 20.165], [6.154, 1.216, 16.335], [0.328, 7.711, 23.841], [5.602, 3.166, 16.822], [5.582, 0.714, 23.839], [9.394, 7.708, 22.313], [5.576, 4.213, 23.845], [8.227, 9.48, 19.8], [4.148, 0.715, 22.313], [2.767, 7.71, 23.784], [6.726, 5.962, 23.417], [5.264, 2.466, 22.024], [10.427, 0.763, 18.226], [5.256, 5.965, 22.03], [2.285, 9.54, 19.669], [2.737, 9.461, 21.828], [0.595, 5.018, 18.457], [9.924, 8.295, 17.1], [6.795, 8.181, 19.195], [1.479, 9.458, 23.409], [2.14, 6.189, 18.723], [7.989, 9.461, 21.829], [3.096, 2.349, 19.615], [0.325, 4.209, 23.843], [9.4, 0.71, 22.311], [6.729, 9.462, 23.411], [4.008, 0.494, 20.213], [6.716, 0.386, 19.624], [1.475, 5.957, 23.413], [6.197, 5.769, 19.139], [5.256, 9.534, 19.131], [7.119, 3.469, 15.314], [1.914, 6.626, 14.589], [4.312, 0.249, 16.375], [7.477, 10.224, 16.163], [8.094, 5.421, 14.807], [8.722, 9.911, 17.919], [9.534, 0.297, 11.581], [7.323, 4.706, 15.494], [4.356, 7.071, 17.569], [9.495, 6.355, 18.116], [8.153, 7.258, 12.342], [6.629, 5.199, 16.51], [2.853, 6.18, 16.626], [1.043, 7.25, 15.198], [5.852, 7.412, 14.913], [8.273, 7.376, 14.274], [9.84, 1.639, 13.788], [3.619, 1.293, 13.029], [6.216, 7.284, 16.896], [2.455, 3.136, 16.571], [1.092, 1.675, 16.882]]}, "structure_after_r2SCAN": {"cell_angstrom": [10.5, 10.5, 29.0], "elements": "O Si O O Si O O O O O O O Si Si O O Si Si O O Si O O O O O O Si Si O Si Si O Si Si Si O Si O O O Si Si O O O O O Si Si O O Si Si O O O O O O Si O O O O Si O O O O Si O O O O Hf O O Hf O O O O O O O Hf O O O O O O Hf O O O O Hf O O O Hf Hf O O Hf Hf O O O O O O O O Hf O Hf O Hf Hf O Hf O Hf O Hf O Hf Hf O Hf O O Hf O Hf Hf O O Hf O Hf O O Sc Sc O O O C O O O O Sc C O Sc O O Sc Sc O", "tags": "111010100010011100000100100111111011000101011111000100100001010010110010122222112211112221212122112212111122211111121222122221212111212122211211111111111111111111111", "positions_angstrom": [[4.301, 4.391, 10.371], [3.138, 10.269, 13.538], [10.394, 4.03, 9.654], [10.174, 3.996, 5.154], [3.467, 2.629, 13.807], [6.128, 1.006, 5.632], [4.729, 9.743, 14.26], [4.032, 7.667, 8.255], [0.287, 7.834, 7.47], [8.171, 8.088, 7.819], [4.231, 8.923, 10.488], [9.475, 1.37, 5.545], [5.433, 10.312, 6.526], [3.919, 3.268, 9.237], [9.584, 9.014, 9.79], [7.33, 9.418, 10.968], [9.619, 8.668, 8.219], [2.504, 10.096, 6.787], [2.319, 4.42, 5.532], [2.261, 8.677, 5.985], [0.765, 8.012, 5.925], [6.933, 7.028, 9.934], [1.303, 0.606, 6.414], [10.314, 9.224, 5.314], [8.206, 7.95, 16.281], [5.412, 8.695, 6.208], [7.575, 3.194, 5.456], [3.412, 4.882, 11.636], [5.883, 8.649, 13.896], [5.029, 2.011, 9.486], [7.067, 7.861, 11.345], [8.622, 10.185, 10.446], [1.843, 4.658, 11.292], [4.936, 7.294, 6.951], [3.293, 7.962, 11.485], [1.186, 3.441, 10.443], [6.409, 2.52, 7.758], [6.594, 1.3, 8.819], [6.242, 6.45, 7.398], [2.393, 2.742, 9.59], [8.523, 5.543, 8.378], [0.099, 1.158, 12.394], [10.264, 0.127, 6.199], [7.932, 0.975, 9.629], [0.648, 2.327, 11.465], [1.34, 0.255, 13.048], [4.321, 2.608, 15.204], [6.512, 2.963, 18.566], [9.132, 2.937, 5.862], [0.816, 5.0, 5.786], [6.099, 10.469, 8.009], [2.16, 7.845, 10.254], [6.217, 2.586, 6.133], [9.75, 4.507, 8.251], [2.922, 8.853, 12.768], [9.269, 3.171, 7.466], [0.504, 5.069, 7.384], [4.152, 6.164, 6.074], [0.719, 6.55, 5.222], [5.776, 8.066, 12.373], [3.755, 4.588, 6.305], [3.671, 6.45, 11.936], [2.544, 9.824, 8.38], [3.454, 4.271, 7.869], [2.637, 10.445, 15.118], [7.463, 6.754, 8.391], [3.784, 3.955, 12.937], [7.35, 9.324, 14.235], [3.888, 0.28, 6.385], [4.923, 3.544, 5.806], [3.204, 8.622, 9.24], [9.679, 10.195, 7.661], [0.691, 9.074, 18.617], [2.855, 2.393, 21.78], [0.129, 2.384, 21.975], [4.259, 7.634, 22.271], [2.887, 0.636, 23.732], [8.139, 0.636, 23.732], [7.998, 2.26, 19.551], [3.573, 9.655, 18.032], [0.123, 5.881, 21.98], [8.133, 4.135, 23.746], [1.656, 0.786, 19.527], [5.914, 9.325, 17.052], [3.953, 1.896, 17.682], [1.986, 2.675, 14.522], [9.506, 4.131, 22.271], [2.883, 4.133, 23.741], [0.448, 0.63, 23.79], [1.479, 7.661, 16.366], [2.846, 5.879, 21.783], [1.664, 3.313, 18.881], [8.096, 5.879, 21.785], [8.186, 6.006, 19.613], [8.105, 2.395, 21.785], [0.129, 9.379, 21.972], [4.058, 4.476, 17.131], [4.183, 7.883, 20.087], [1.596, 2.384, 23.363], [8.136, 7.632, 23.736], [1.351, 4.765, 16.61], [5.694, 7.639, 23.8], [4.336, 5.914, 19.268], [0.797, 0.93, 15.002], [10.253, 10.062, 16.05], [9.102, 4.204, 19.972], [4.259, 4.135, 22.27], [6.848, 2.387, 23.368], [5.375, 9.384, 21.979], [10.426, 7.427, 14.858], [9.431, 0.643, 20.143], [9.179, 2.102, 18.017], [9.275, 7.634, 20.232], [4.114, 4.051, 20.122], [6.252, 1.145, 16.301], [0.444, 7.632, 23.795], [5.72, 3.1, 16.763], [5.699, 0.635, 23.793], [9.511, 7.63, 22.268], [5.692, 4.135, 23.799], [8.349, 9.395, 19.757], [4.265, 0.637, 22.267], [2.884, 7.632, 23.738], [6.843, 5.884, 23.371], [5.38, 2.388, 21.978], [10.544, 0.682, 18.183], [5.372, 5.887, 21.984], [2.41, 9.46, 19.613], [2.853, 9.383, 21.782], [0.727, 4.972, 18.414], [10.045, 8.219, 17.039], [6.911, 8.113, 19.156], [1.595, 9.38, 23.363], [2.277, 6.131, 18.672], [8.105, 9.382, 21.783], [3.208, 2.276, 19.562], [0.441, 4.131, 23.797], [9.516, 0.632, 22.265], [6.846, 9.384, 23.365], [4.13, 0.419, 20.164], [6.839, 0.311, 19.581], [1.592, 5.879, 23.367], [6.328, 5.696, 19.083], [5.382, 9.461, 19.072], [7.252, 3.386, 15.252], [2.022, 6.545, 14.55], [4.409, 0.176, 16.325], [7.588, 10.16, 16.123], [8.212, 5.347, 14.748], [8.843, 9.805, 17.881], [9.546, 0.285, 11.579], [7.442, 4.626, 15.428], [4.489, 7.004, 17.532], [9.614, 6.292, 18.068], [8.194, 7.237, 12.309], [6.739, 5.122, 16.439], [2.984, 6.131, 16.581], [1.161, 7.186, 15.156], [5.949, 7.338, 14.871], [8.374, 7.308, 14.226], [9.901, 1.615, 13.78], [3.687, 1.234, 12.989], [6.342, 7.205, 16.84], [2.568, 3.083, 16.527], [1.177, 1.647, 16.852]]}, "run_times": ["melt and quench of 2 cells with the learned potential PET-MAD, 64 runs (165 atoms): 2,082 to 5,912 s each on 4 vCPUs (AMD EPYC, Intel Xeon).", "r²SCAN relaxation, 128 runs (165 atoms): 123 to 1,053 s each on 16 vCPUs (AMD EPYC, Intel Xeon).", "HSE06 single point, 4 runs (165 atoms): 531 to 640 s each on 16 vCPUs (AMD EPYC, Intel Xeon)."]}